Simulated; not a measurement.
{"formula": "Ni3Ir", "space_group": "P6_3/mmc", "property": "optical response and colour of a metal", "method": {"name": "r²SCAN", "program": "dft", "known_error": "In our tests on 21 metals, its reflectance near 633 nm missed the measured one by 4 percentage points in the median, but by 19 to 28 in copper, TiN and AuAl₂, and in an earlier test by 38 in VN."}, "notes": ["The spectrum is that of independent particles, without local fields or spin–orbit coupling. The free electrons' damping isn't calculated, but taken as 0.1 eV. The transitions between bands are smeared by 0.1 eV, and their lifetimes, which would smooth peaks and dips, are left out.", "A reflectance is a flat surface's at normal incidence, and the colour is that of its mirror reflection in daylight. They and ε are means over polarisations. The film is free-standing and has that mean ε, and the sunlight is AM1.5G. The sphere is far smaller than the wavelength, and a value for a range is a mean over photon energy.", "These are the figures of the magnetic order that is given, and can change much with that order. The plasma energy and colour can be far off if the moments are false.", "The lowest plasmon is taken as the first energy at which ε₁ rises through zero with an ε₂ under 2, or under 5 if that zero is sharp.", "The remaining notes are on the crystal's structure and ground state.", "The magnetic orders were compared without spin–orbit coupling, which is strong on Ir, and can change which is lowest.", "r²SCAN can give a metal moments that are too large, or that the real one lacks, and can choose the wrong order."], "structure": {"cell": {"a": 5.092, "c": 4.147}, "sites": [["Ni", "6h", 0.8351, 0.6702, 0.25], ["Ir", "2c", "1/3", "2/3", 0.25]], "relaxed_in": "r²SCAN", "starting_structure": "a calculated one from the Alexandria database"}, "values": {"unscreened_plasma_energy_of_free_electrons_eV": 5.32, "least_unscreened_plasma_energy_over_polarisations_eV": 5.21, "polarisation_of_plasmon_and_onset": "none, as they are those of the mean ε", "lowest_plasmon_eV": null, "interband_onset_eV": null, "reflectance_percent": {"450 nm": 67, "550 nm": 66, "633 nm": 68, "650 nm": 68}, "permittivity_at_633_nm": {"ε1": -12, "ε2": 29}, "interband_ε2": {"0.5 eV": 83, "0.75 eV": 56, "1 eV": 48, "1.25 eV": 47, "1.5 eV": 45, "2 eV": 28, "3 eV": 15, "5 eV": 5.4}, "plasmonic_quality_−ε1/ε2_at_633_nm": 0.4, "colour_CIELAB": {"L*": 85, "a*": 0, "b*": 0, "C*": 0}, "sunlight_absorbed_by_an_opaque_piece_percent": 30, "daylight_through_a_10_nm_film_percent": 14, "width_of_hyperbolic_range_eV": 0.0, "absorption_of_a_small_sphere_in_water_um2_per_um3": {"400 to 700 nm": 11, "700 to 1350 nm": 3.1}, "mean_interband_ε2_from_800_to_2500_nm": 53}, "ground_state": {"method": "r²SCAN", "program": "dft", "energy_above_hull_meV_per_atom": 54, "magnetic_order": "ferromagnetic"}, "notes_on_the_results": {"notes": ["The free electrons' plasma energy is 5.32 eV (5.2 across c and 5.5 along c). The mean ε₁ first rises through zero at 8.75 eV, but with an ε₂ of 2.6 that is too damped to count as a plasmon. With such a loss a zero counts only if its width is under a fifth of its energy, and this one's width is 5.54 eV. The mean ε has no plasmon up to 24 eV.", "The mean ε₂ of the transitions between bands is already over 1 at 0.3 eV, the lowest energy that is looked at, so no onset is given.", "The absorption of a small sphere of it in water has no strong, clear peak between 0.5 and 5 eV, but rises to 98 μm² per μm³ by 5 eV. The sphere's plasmon needs ε₁ near −3.5 and a small ε₂.", "The remaining notes are on the crystal's structure and ground state.", "Another structure of this formula, one from Alexandria in space group Pnma, lies 39 meV per atom below the crystal."]}, "run_times": {"this_property": ["r²SCAN single point with independent-particle optics (8 atoms, 1,200 k-points, 147 bands, k·p interpolation between the k-points, spin-polarised): 2.4 min on 4 vCPUs (AMD EPYC)."]}}